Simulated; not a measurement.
{"formula": "CaP2O6", "space_group": "Cc", "property": "point defect", "of": {"defect": "Mg on Ca's site", "site": ["Ca", "4a", -0.0005, 0.432, 0.508]}, "method": {"name": "HSE06 supercell at one k-point, with the atoms held where r²SCAN left them after a search in PBEsol, and corrected for its size", "program": "VASP 6.6.1, with our DFT code for the band gap and the permittivities, and pydefect 0.10.1 for the correction", "known_error": "This sort of defect wasn't checked systematically, but donors' levels deeper than 0.1 eV were 0.3 eV from measured ones on average, and anion vacancies' 0.5 eV; it binds localised holes less deeply than our study in r²SCAN, by up to 2 eV in the widest gaps."}, "notes": ["An electron that might trap itself beside it wasn't sought.", "The remaining notes are on the crystal's structure and ground state.", "A real form can lie above another if it is made at high pressure or temperature. DFT can also misrank two forms, as r²SCAN puts rutile above anatase, and hcp Co above bcc.", "The gap in r²SCAN is typically 20 to 30% too narrow, by our tests."], "caution": "Some of these results are doubtful; see the notes after them.", "structure": {"cell": {"a": 13.694, "b": 20.015, "c": 6.757, "beta": 94.62}, "sites": [["Ca", "4a", 0, 0.0526, 0], ["Ca", "4a", -0.0005, 0.432, 0.508], ["Ca", "4a", 0.2429, 0.3096, 0.5157], ["Ca", "4a", 0.2569, 0.1919, 0.9923], ["P", "4a", 0.0733, 0.2939, 0.1738], ["P", "4a", 0.0854, 0.1681, 0.6642], ["P", "4a", 0.1696, 0.0703, 0.3736], ["P", "4a", 0.1854, 0.4452, 0.8353], ["P", "4a", 0.3173, 0.445, 0.1964], ["P", "4a", 0.3497, 0.0674, 0.6288], ["P", "4a", 0.4196, 0.1774, 0.3646], ["P", "4a", 0.4368, 0.3131, 0.8367], ["O", "4a", 0.0163, 0.2299, 0.2362], ["O", "4a", 0.0295, 0.3059, 0.951], ["O", "4a", 0.0558, 0.3516, 0.3047], ["O", "4a", 0.0768, 0.146, 0.873], ["O", "4a", 0.1029, 0.0159, 0.2922], ["O", "4a", 0.109, 0.4895, 0.9065], ["O", "4a", 0.1126, 0.1048, 0.5414], ["O", "4a", 0.1565, 0.2236, 0.6451], ["O", "4a", 0.1522, 0.3902, 0.6963], ["O", "4a", 0.1785, 0.2745, 0.1696], ["O", "4a", 0.2069, 0.1196, 0.2351], ["O", "4a", 0.2505, 0.4124, 0.0183], ["O", "4a", 0.2586, 0.0347, 0.502], ["O", "4a", 0.2658, 0.4856, 0.7288], ["O", "4a", 0.3183, 0.1124, 0.7867], ["O", "4a", 0.3172, 0.4007, 0.3732], ["O", "4a", 0.3396, 0.2787, 0.8297], ["O", "4a", 0.3515, 0.2301, 0.4209], ["O", "4a", 0.4037, 0.1073, 0.4674], ["O", "4a", 0.4174, 0.0121, 0.6981], ["O", "4a", 0.4175, 0.4629, 0.1406], ["O", "4a", 0.4217, 0.1623, 0.1483], ["O", "4a", 0.4393, 0.3802, 0.745], ["O", "4a", 0.4789, 0.3134, 0.0656]], "relaxed_in": "r²SCAN", "starting_structure": "a measured one from the Crystallography Open Database"}, "values": {"stable_charges": null, "transition_levels": null}, "ground_state": {"method": "r²SCAN", "program": "our DFT code", "energy_above_hull_meV_per_atom": 18, "magnetic_order": "none"}, "notes_on_the_results": {"notes": ["Charges from +2 to −2 were calculated, in a supercell of 144 atoms whose images lie 13.5 Å apart. There, at one mean-value k-point, away from Γ, VASP relaxed 19 defect structures with PBEsol, and then, with r²SCAN, the best at each charge that the defect held. A relaxation stops, often at its first step in the second functional, once it is predicted to gain under 4 meV more in the first or 8 meV in the second, and that gain is counted. One that runs out of steps may have up to 50 meV left. The size correction (after Kumagai and Oba) uses a static permittivity of 5.8 to 13.6 by axis. Of three sites it is on the one that is lowest at a charge of 0, by 0.01 and 0.11 eV in PBEsol. Its other charges were started only there, and on another site its levels may differ. Of the four sites that Ca has, only three were calculated.", "VASP then ran HSE06 on four of the defect's structures and on the perfect cell, with the atoms held. Those are the states that were stable in r²SCAN or might become so, and the hybrid hasn't tested any other charge. The valence-band top is the perfect cell's highest level, moved by r²SCAN's step from its k-point to the true top, and the gap of 7.7 eV is HSE06's by our DFT code.", "Its levels in HSE06 aren't settled, since the study in r²SCAN, with self-interaction taken out, traps a hole on it, and the hybrid binds it less than that study does, and by under 0.6 eV if at all, on a structure from that study.", "Counting from the valence-band top, the study from r²SCAN's energies, in the same gap, has (+1/0) at 1.38 eV; (0/−2) at 6.18 eV. That study's energy at a charge of +1 isn't plain r²SCAN's, whose self-interaction tends to spread a carrier. The trapped hole's energy is taken from its orbital, as calculated in the same structure without that carrier.", "These further numbers aren't settled. By HSE06's own states, at +1, 0, −1 and −2, (+1/0) lies 0.36 eV above the valence-band top, and (0/−2) lies 1.44 eV below the conduction-band bottom.", "The remaining notes are on the crystal's structure and ground state.", "The crystal lies 18 meV per atom above another structure of this formula, a measured one (COD 4000621) in space group Cc too but with its atoms arranged differently."]}, "run_times": {"this_property": ["Our DFT code, r²SCAN single point (72 atoms, 12 k-points): 14 s on 16 vCPUs (AMD EPYC).", "Our DFT code, HSE06 single point with band energies (72 atoms, 6 k-points, bands at 1 k-point): 6.5 min on 32 vCPUs (AMD EPYC).", "Our DFT code, r²SCAN single point with band energies (72 atoms, 24 k-points, bands at 4 k-points): 42 s on 16 vCPUs (AMD EPYC).", "Our DFT code, r²SCAN DFPT Γ-point phonons, permittivity and Born charges with their ground state (72 atoms, 12 k-points, further k-points of its own for the field's response): 9.6 min on 16 vCPUs (AMD EPYC).", "pydefect, finite-size charge corrections, 26 runs: 2 to 4 s each on 4 vCPUs, summing to 72 s.", "Its runs, timed or not, include those on the perfect crystal, and the semilocal search for the defect's structures."]}}